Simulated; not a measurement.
{"formula": "C12H11Br2HgN3O2", "space_group": "P-1", "property": "Bader charges", "method": {"name": "r²SCAN+rVV10, with Bader's analysis of the density", "program": "our DFT code", "known_error": "In our tests on over 100 crystals, our DFT code's and VASP's mean charges of an element differed by 0.01 e in the median, and by about 0.3 e at most, in perchlorates, where our DFT code's match a calculation with all the electrons."}, "notes": ["Sites are numbered by element in the order of the structure's list, and are given only where an element's atoms differ by 0.05 e or more.", "A Bader charge is not an oxidation state: in a salt it's usually smaller, and in an alloy it also counts how the atoms share the space.", "Our own script averages the atoms' charges, and gives any maximum of the density on a bond between two like atoms of a non-metal or metalloid to those atoms.", "The values leave out spin–orbit coupling."], "caution": "The crystal's structure or ground state is in some doubt; see the notes after the results.", "values": {"mean_charges_e": {"Hg": 0.74, "C": 0.43, "O": -1.19, "N": -1.31, "H": 0.12, "Br": -0.41}, "charges_of_unlike_sites_e": {"C1": 0.55, "C2": 0.6, "C3": 0.44, "C4": 0.57, "C5": 0.57, "C6": 0.52, "C7": 1.57, "C8": 0.41, "C9": -0.03, "C10": -0.02, "C11": -0.03, "C12": -0.03, "N1": -1.27, "N2": -1.3, "N3": -1.35, "H1": 0.07, "H2": 0.12, "H3": 0.03, "H4": 0.1, "H5": 0.48, "H6": 0.08, "H7": 0.12, "H8": 0.06, "H9": 0.04, "H10": 0.05, "H11": 0.14}, "mean_basin_volumes_Å3": {"Hg": 24.0, "C": 9.3, "O": 16.2, "N": 13.8, "H": 6.2, "Br": 38.0}}, "structure": {"cell": {"a": 7.807, "b": 8.124, "c": 12.976, "alpha": 97.08, "beta": 96.88, "gamma": 117.06}, "sites": [["Hg", "2i", 0.2426, 0.4981, 0.4841], ["C", "2i", 0.0069, 0.0791, 0.3275], ["C", "2i", 0.0257, 0.0682, 0.7528], ["C", "2i", 0.1118, 0.4971, 0.8769], ["C", "2i", 0.1724, 0.1419, 0.1582], ["C", "2i", 0.2016, 0.2909, 0.2362], ["C", "2i", 0.2781, 0.8224, 0.8675], ["C", "2i", 0.2744, 0.1841, 0.0665], ["C", "2i", 0.3342, 0.0094, 0.9168], ["C", "2i", 0.3457, 0.788, 0.7773], ["C", "2i", 0.4609, 0.16, 0.8758], ["C", "2i", 0.4707, 0.9395, 0.7362], ["C", "2i", 0.4711, 0.8767, 0.2143], ["O", "2i", 0.1568, 0.6875, 0.9151], ["O", "2i", 0.3636, 0.3459, 0.0526], ["N", "2i", 0.0604, 0.9625, 0.1642], ["N", "2i", 0.1218, 0.2578, 0.3216], ["N", "2i", 0.2564, 0.0269, 0.006], ["H", "2i", 0.0176, 0.4136, 0.9264], ["H", "2i", 0.0592, 0.9468, 0.6034], ["H", "2i", 0.0333, 0.449, 0.7943], ["H", "2i", 0.1214, 0.2127, 0.7479], ["H", "2i", 0.1766, 0.9052, 0.0304], ["H", "2i", 0.2462, 0.4843, 0.8853], ["H", "2i", 0.294, 0.4355, 0.2301], ["H", "2i", 0.3034, 0.6446, 0.7398], ["H", "2i", 0.3709, 0.7603, 0.2459], ["H", "2i", 0.4766, 0.0866, 0.3345], ["H", "2i", 0.5046, 0.3031, 0.9142], ["Br", "2i", 0.1595, 0.7485, 0.4434], ["Br", "2i", 0.3706, 0.3274, 0.5936]], "relaxed_in": "r²SCAN+rVV10", "starting_structure": "a measured one from the Crystallography Open Database"}, "ground_state": {"method": "r²SCAN+rVV10", "program": "our DFT code", "energy_above_hull_meV_per_atom": 263, "magnetic_order": "none"}, "notes_on_the_results": {"notes": ["The remaining notes are on the crystal's structure and ground state.", "Its volume ends 7% smaller than in the measured structure from which it began. The calculation leaves out thermal and zero-point expansion.", "In our tests on crystals of molecules, so narrow a gap in r²SCAN+rVV10 was typically 25 to 40% narrower than HSE06's, which may itself be too narrow."]}, "run_times": {"this_property": ["Our DFT code, r²SCAN+rVV10 single point with Bader charges (62 atoms, 75 k-points): 34 s on 16 vCPUs (AMD EPYC)."]}}